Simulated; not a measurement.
{"formula": "TlCdPuTe3", "space_group": "Cmcm", "property": "magnetic ground state among collinear orders", "method": {"name": "r²SCAN+rVV10", "program": "dft", "known_error": "On compounds of Ce, Yb and the actinides in our tests, it told rightly whether a magnet has a net moment or is an antiferromagnet in 29 of 41, and gave moments to 30 of 43 that have no magnetic order."}, "notes": ["The moments are spins alone, and a site's is that within a sphere whose radius is about 0.4 of its atom's shortest bond.", "A label such as Te1 counts that element's sites, in the structure's order.", "The values with spin–orbit coupling rest on a further run, with no atom moved and the spins started along c. All the others leave it out. A small change in an actinide's spin doesn't show that the coupling matters little.", "A partly filled 5f shell has several states in r²SCAN, and a calculation can end in one that is up to 0.1 eV per atom above the lowest, with another gap and another ranking of the magnetic orders.", "The moments on plutonium are the spins alone, without the orbital moment, which opposes the spin and is usually as large or larger. The real moments on plutonium, and their order, may be quite different, or they may vanish. With five 5f electrons plutonium's real moment is about 1 μB at most, and with six it is zero, so a larger spin here doesn't mean a larger real moment."], "caution": "Some of these results are doubtful; see the notes after them.", "values": {"magnetic_order": "ferromagnetic", "kind_of_order_is_decided_in_this_method": false, "net_moment_μB_per_formula_unit": 5.0, "magnetisation_T": 0.29, "site_moments_μB": {"Pu": 4.99, "Te1": -0.04, "Te2": -0.06}, "with_spin_orbit": {"sizes_of_spin_moments_μB": {"Pu": 4.82}, "net_spin_moment_μB_per_formula_unit": 4.87}, "without_it_on_the_same_k_points": {"sizes_of_spin_moments_μB": {"Pu": 4.99}, "net_spin_moment_μB_per_formula_unit": 5.0}, "list_of_orders": [{"order": "parallel spins", "energy_meV_per_magnetic_atom": 0}, {"order": "spins opposed in none of the Pu–Pu pairs at 4.50 Å, none at 5.88 Å and all at 7.91 Å", "energy_meV_per_magnetic_atom": 0.0}, {"order": "spins opposed in none of the Pu–Pu pairs at 4.50 Å, half at 5.88 Å and none at 7.91 Å", "energy_meV_per_magnetic_atom": 1.9}, {"order": "spins opposed in none of the Pu–Pu pairs at 4.50 Å, half at 5.88 Å and all at 7.91 Å", "energy_meV_per_magnetic_atom": 2.1}, {"order": "spins opposed in all of the Pu–Pu pairs at 4.50 Å, none at 5.88 Å and half at 7.91 Å", "energy_meV_per_magnetic_atom": 7.4}]}, "structure": {"cell": {"a": 4.503, "b": 15.169, "c": 11.762}, "sites": [["Tl", "4c", 0, 0.2408, 0.25], ["Cd", "4c", 0, 0.5348, 0.25], ["Pu", "4a", 0, 0, 0], ["Te", "4c", 0, 0.9175, 0.25], ["Te", "8f", 0, 0.3605, 0.5542]], "relaxed_in": "r²SCAN+rVV10", "starting_structure": "a calculated one from the Open Quantum Materials Database"}, "ground_state": {"method": "r²SCAN+rVV10", "program": "dft", "energy_above_hull_meV_per_atom": 14}, "notes_on_the_results": {"notes": ["By their coarse meshes of k-points, the list's energies can be several meV off.", "The magnetic order is undecided, since the lowest states are too close to rank with confidence. One of them has opposed spins and no net moment, and the values are for another.", "This is the lowest state found from nine collinear starts. The list's distances and energies, per Pu, are from rougher runs with fewer k-points, on the structure relaxed from parallel spins. With the full k-points, and relaxed only where that promised a gain, the best other state lies 0.1 meV per Pu higher. The gap depends on the order: in r²SCAN+rVV10 and on the same k-points, another state, with opposed spins and no net moment, has a gap that is 0.13 eV wider. In the rougher runs, an opposed order at +2.1 meV per Pu has a gap in r²SCAN+rVV10 that is 0.28 eV wider than parallel spins'. The list leaves out further states, from +17.5 up.", "In r²SCAN+rVV10, a gap as narrow as this crystal's is often half the real one, or less."]}}